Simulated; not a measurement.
{"formula": "Ca2Pt6B", "space_group": "Fm-3m", "property": "surface energy and work function", "of": {"face": "(1 0 0)", "terminations": ["Ca2Pt2, with Pt4B at 2.08 Å beneath it as cut", "Pt4B, with Ca2Pt2 at 2.08 Å beneath it as cut"]}, "method": {"name": "r²SCAN on a slab", "program": "dft", "known_error": "In our r²SCAN tests, work functions were 0.2 eV too low on average and up to 0.7 (37 faces of 16 crystals), and five elements' mean surface energies within 21% of measurement; compounds' are untested."}, "notes": ["The surface stress is rough: in our test on one face of a metal, it went from 0.8 to 1.9 N/m with the mesh and the thickness.", "The cut breaks 23.2 Ca–Pt (2.94 Å), 11.6 Pt–Pt (2.85 Å) and 2.9 Pt–B (2.14 Å) bonds per nm², for the two new faces together.", "The slab's two sides differ, so its energy and stress are their means, and any pair of numbers is in the order of the terminations.", "The slab is bare and stoichiometric. A learned potential (PET-OMat) chose its cut and starting positions, from which r²SCAN relaxed it, with its middle held. A reconstruction may have been missed, and no other thickness was tried.", "The values leave out spin–orbit coupling."], "values": {"mean_surface_energy_J_per_m2": 1.75, "work_function_eV": [3.55, 5.52], "mean_tensile_surface_stress_averaged_over_directions_N_per_m": 2.4, "outer_atoms_move_out_from_slab_middle_A": [{"Pt": -0.14, "Ca": 0.21}, {"Pt": -0.03, "B": -0.03}]}, "structure": {"cell": {"a": 8.307}, "sites": [["Ca", "8c", 0.25, 0.25, 0.25], ["Pt", "24e", 0.2573, 0, 0], ["B", "4a", 0, 0, 0]], "relaxed_in": "r²SCAN", "starting_structure": "a calculated one from the Alexandria database", "slab": {"atoms": 27, "thickness_A": 12.5, "surface_cell": {"a": 5.87, "b": 5.87, "gamma": 90.0}}}, "ground_state": {"method": "r²SCAN", "program": "dft", "energy_above_hull_meV_per_atom": 22, "magnetic_order": "none"}, "notes_on_the_results": {"notes": ["Another cut of this face gives 1.88 J/m²."]}, "run_times": {"this_property": ["The learned potential PET-OMat, first guess at the structure, which DFT may not use (9 atoms): 17 s on 4 vCPUs (Intel Xeon).", "The learned potential PET-OMat, screening and relaxations of candidate slabs, 3 runs (at most 112 atoms): from 19 s (1 face) to 78 s (7 faces) on 16 vCPUs (Intel Xeon), summing to 2.2 min.", "r²SCAN relaxation in a fixed cell, 5 runs (cell with vacuum): from 18 s (27 atoms, 49 k-points, 4 steps) to 55 s (36 atoms, 35 k-points, 5 steps) on 16 vCPUs (Intel Xeon), summing to 3.1 min.", "r²SCAN single point, 5 runs (cell with vacuum): from 15 s (27 atoms, 100 k-points) to 85 s (36 atoms, 70 k-points) on 16 vCPUs, summing to 3.5 min.", "r²SCAN single point, 3 runs (9 atoms): from 2.7 min (1,400 k-points) to 4.3 min (1,610 k-points) on 4 vCPUs (Intel Xeon), summing to 10 min.", "Together these used 3.0 vCPU-hours.", "These runs were for 5 cuts of its faces together."]}}